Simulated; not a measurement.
{"series": "A metal's adatom takes a ligand from the terrace and desorbs (the metal and its face: Mo on Mo(110); the element that it takes: F; the atoms of that element that it already has: 3; the atoms of that element on the cell's terrace: 4)", "what_changes": "its other ligands, which are O atoms", "about": "These values are gathered from the members' own records, and the series may have further members that aren't given here. A pair of members is compared in the methods that have both. The methods disagree on it if two put it in opposite orders, each by more than any stated margin, and it's otherwise too close to tell if one is within that margin. Signs are counted likewise. A percentage is null where the mean size is within the margin. Agreement between methods doesn't show that they're right.", "quantities": [{"quantity": "the reaction energy of the ligand's uptake, to the lowest adsorbed product found, in eV", "methods_and_checks": ["Plane-wave PAW DFT on slabs in the DFT code, with no zero-point terms. A learned potential proposed the structures, r²SCAN+rVV10 converged them, and any other method is a single point on those. This sort of step hasn't been checked against measurements. In a related check of 14 measured bonds of H, O, Cl and I atoms to metals, r²SCAN+rVV10 overbound by a mean 12% (28% in the four with a halogen), where RPBE erred by 5%. RPBE has no dispersion term, so can put a state that dispersion binds, as it does a large adsorbed molecule, far too high. The methods' agreement is therefore also counted without it."], "members": [{"member": "0", "note": "Its own record lists a doubt. It counts from a form of the surface 0.42 eV below the prepared one.", "r²SCAN+rVV10": 0.07, "rev-vdW-DF2": 0.1, "RPBE": 0.22}, {"member": "1", "note": "Its own record lists a doubt. It counts from a form of the surface 0.30 eV below the prepared one. One of its adsorbed product's ligands still sits in a hollow of the terrace.", "r²SCAN+rVV10": 0.72, "rev-vdW-DF2": 0.66, "RPBE": 0.69}], "agreement": {"margin": 0.03, "all methods but RPBE": {"on_each_member's_sign": {"agree": 2, "disagree": 0}, "on_each_pair's_order": {"agree": 1, "disagree": 0}}, "all methods": {"on_each_member's_sign": {"agree": 2, "disagree": 0}, "on_each_pair's_order": {"agree": 1, "disagree": 0}}, "rev-vdW-DF2 against r²SCAN+rVV10": {"on_each_member's_sign": {"agree": 2, "disagree": 0}, "on_each_pair's_order": {"agree": 1, "disagree": 0}, "mean_difference": -0.015, "mean_absolute_difference_as_percent_of_the_mean_size": 11.4, "mean_absolute_difference_in_changes_between_members_as_percent_of_their_mean_size": 13.8}, "RPBE against r²SCAN+rVV10": {"on_each_member's_sign": {"agree": 2, "disagree": 0}, "on_each_pair's_order": {"agree": 1, "disagree": 0}, "mean_difference": 0.06, "mean_absolute_difference_as_percent_of_the_mean_size": 22.8, "mean_absolute_difference_in_changes_between_members_as_percent_of_their_mean_size": 27.7}}}, {"quantity": "the desorption energy of the lowest adsorbed product found, in eV", "methods_and_checks": ["Plane-wave PAW DFT on slabs in the DFT code, with no zero-point terms. A learned potential proposed the structures, r²SCAN+rVV10 converged them, and any other method is a single point on those. This sort of step hasn't been checked against measurements. In a related check of 14 measured bonds of H, O, Cl and I atoms to metals, r²SCAN+rVV10 overbound by a mean 12% (28% in the four with a halogen), where RPBE erred by 5%. RPBE has no dispersion term, so can put a state that dispersion binds, as it does a large adsorbed molecule, far too high. The methods' agreement is therefore also counted without it."], "members": [{"member": "0", "note": "Its own record lists a doubt.", "r²SCAN+rVV10": 4.72, "rev-vdW-DF2": 4.5, "RPBE": 2.9}, {"member": "1", "note": "Its own record lists a doubt. One of its adsorbed product's ligands still sits in a hollow of the terrace.", "r²SCAN+rVV10": 4.39, "rev-vdW-DF2": 3.78, "RPBE": 2.12}], "agreement": {"margin": 0.03, "all methods but RPBE": {"on_each_member's_sign": {"agree": 2, "disagree": 0}, "on_each_pair's_order": {"agree": 1, "disagree": 0}}, "all methods": {"on_each_member's_sign": {"agree": 2, "disagree": 0}, "on_each_pair's_order": {"agree": 1, "disagree": 0}}, "rev-vdW-DF2 against r²SCAN+rVV10": {"on_each_member's_sign": {"agree": 2, "disagree": 0}, "on_each_pair's_order": {"agree": 1, "disagree": 0}, "mean_difference": -0.415, "mean_absolute_difference_as_percent_of_the_mean_size": 9.1, "mean_absolute_difference_in_changes_between_members_as_percent_of_their_mean_size": 118.2}, "RPBE against r²SCAN+rVV10": {"on_each_member's_sign": {"agree": 2, "disagree": 0}, "on_each_pair's_order": {"agree": 1, "disagree": 0}, "mean_difference": -2.04, "mean_absolute_difference_as_percent_of_the_mean_size": 44.9, "mean_absolute_difference_in_changes_between_members_as_percent_of_their_mean_size": 136.4}}}, {"quantity": "the reaction energy, to the product in the gas, in eV", "methods_and_checks": ["Plane-wave PAW DFT on slabs in the DFT code, with no zero-point terms. A learned potential proposed the structures, r²SCAN+rVV10 converged them, and any other method is a single point on those. This sort of step hasn't been checked against measurements. In a related check of 14 measured bonds of H, O, Cl and I atoms to metals, r²SCAN+rVV10 overbound by a mean 12% (28% in the four with a halogen), where RPBE erred by 5%. RPBE has no dispersion term, so can put a state that dispersion binds, as it does a large adsorbed molecule, far too high. The methods' agreement is therefore also counted without it."], "members": [{"member": "0", "note": "Its own record lists a doubt. It counts from a form of the surface 0.42 eV below the prepared one.", "r²SCAN+rVV10": 4.8, "rev-vdW-DF2": 4.6, "RPBE": 3.12}, {"member": "1", "note": "Its own record lists a doubt. It counts from a form of the surface 0.30 eV below the prepared one. One of its adsorbed product's ligands still sits in a hollow of the terrace.", "r²SCAN+rVV10": 5.11, "rev-vdW-DF2": 4.44, "RPBE": 2.81}], "agreement": {"margin": 0.03, "all methods but RPBE": {"on_each_member's_sign": {"agree": 2, "disagree": 0}, "on_each_pair's_order": {"agree": 0, "disagree": 1}}, "all methods": {"on_each_member's_sign": {"agree": 2, "disagree": 0}, "on_each_pair's_order": {"agree": 0, "disagree": 1}}, "rev-vdW-DF2 against r²SCAN+rVV10": {"on_each_member's_sign": {"agree": 2, "disagree": 0}, "on_each_pair's_order": {"agree": 0, "disagree": 1}, "mean_difference": -0.435, "mean_absolute_difference_as_percent_of_the_mean_size": 8.8, "mean_absolute_difference_in_changes_between_members_as_percent_of_their_mean_size": 151.6}, "RPBE against r²SCAN+rVV10": {"on_each_member's_sign": {"agree": 2, "disagree": 0}, "on_each_pair's_order": {"agree": 0, "disagree": 1}, "mean_difference": -1.99, "mean_absolute_difference_as_percent_of_the_mean_size": 40.2, "mean_absolute_difference_in_changes_between_members_as_percent_of_their_mean_size": 200.0}}}]}